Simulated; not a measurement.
{"formula": "YSc2Ag", "space_group": "Pnma", "property": "Bader charges", "method": {"name": "r²SCAN, with Bader's analysis of the density", "program": "our DFT code", "known_error": "In our tests on over 100 crystals, our DFT code's and VASP's mean charges of an element differed by 0.01 e in the median, and by about 0.3 e at most, in perchlorates, where our DFT code's match a calculation with all the electrons."}, "notes": ["A Bader charge is not an oxidation state: in a salt it's usually smaller, and in an alloy it also counts how the atoms share the space.", "Our own script averages the atoms' charges, and gives any maximum of the density on a bond between two like atoms of a non-metal or metalloid to those atoms.", "Electrons between the atoms, as in an electride, count as an atom's unless the density has a maximum there."], "structure": {"cell": {"a": 6.438, "b": 9.884, "c": 6.201}, "sites": [["Y", "4c", 0.0119, 0.25, 0.1059], ["Sc", "8d", 0.1745, 0.5378, 0.3152], ["Ag", "4c", 0.0914, 0.25, 0.5765]], "relaxed_in": "r²SCAN", "starting_structure": "a calculated one from the Alexandria database"}, "values": {"mean_charges_e": {"Y": 1.19, "Sc": 0.63, "Ag": -2.44}, "mean_basin_volumes_Å3": {"Y": 20.7, "Sc": 20.8, "Ag": 36.2}}, "ground_state": {"method": "r²SCAN", "program": "our DFT code", "energy_above_hull_meV_per_atom": 61, "magnetic_order": "none"}, "run_times": {"this_property": ["Our DFT code, r²SCAN single point with Bader charges (16 atoms, 240 k-points): 15 s on 16 vCPUs (AMD EPYC)."]}}